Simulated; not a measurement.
{"formula": "ZnMn2O4", "space_group": "I4_1/amd", "property": "relaxed structure and formation energy", "method": {"name": "r²SCAN+U (U = 1.7 eV on Mn)", "program": "dft", "known_error": "On oxides and halides with a U in our tests, it missed measured formation enthalpies by 0.03 eV per atom and volumes by 1% on average. Its competing phases and elements may have used any of our builds. Put on one zero, their energies agreed within 0.13 meV per atom in nine of ten, but about one magnetic run in fifty ended in another state."}, "notes": ["The hull is built from a list of measured and predicted phases of these elements, in the same method. Most of those were relaxed by a learned potential and then loosely by DFT, which in a few left the potential's cell as it was.", "The energies of the metals with a U, and of O₂, F₂ and Cl₂, each have a shift that is fitted to measured formation enthalpies.", "The formation energy is relative to hcp Zn, Mn's fitted energy and O₂'s fitted energy.", "In our tests on oxides, the gap in r²SCAN with a U missed measured ones by 0.5 eV on average, and was about as often too wide as too narrow.", "r²SCAN+U can choose the wrong magnetic order, or give one to a crystal that really has none."], "caution": "Some of these results are doubtful; see the notes after them.", "structure": {"origin_choice": 2, "cell": {"a": 5.721, "c": 9.265}, "sites": [["Zn", "4a", 0, 0.75, 0.125], ["Mn", "8d", 0, 0, 0.5], ["O", "16h", 0, 0.0237, 0.2546]], "relaxed_in": "r²SCAN+U (U = 1.7 eV on Mn)", "before_relaxation": {"source": "a calculated one from the Materials Project", "space_group": "C2/m", "cell": {"a": 10.78, "b": 5.852, "c": 5.846, "beta": 122.47}, "sites": [["Zn", "4i", 0.3729, 0, 0.6211], ["Mn", "2a", 0, 0, 0], ["Mn", "2c", 0, 0, 0.5], ["Mn", "4e", 0.25, 0.25, 0], ["O", "4i", 0.228, 0, 0.2099], ["O", "4i", 0.2472, 0, 0.7768], ["O", "8j", 0.0038, 0.227, 0.7511]]}}, "values": {"formation_energy_eV_per_atom": -1.97, "energy_above_hull_meV_per_atom": 0, "band_gap_eV": 1.48, "gap_is_direct": false, "least_direct_gap_eV": 1.56, "density_g_per_cm3": 5.24, "volume_Å3_per_atom": 10.83, "magnetic_order": "antiferromagnetic", "kind_of_order_is_decided_in_this_method": true, "net_moment_μB_per_formula_unit": 0.0, "dimensions_of_bonding": 3, "is_polar": false, "nearest_neighbours_Å": {"Mn–O": 1.93, "Zn–O": 1.97}, "neighbours": {"Zn": "4 O at 1.97 Å [ZnO₄ tetrahedron, angles 105 to 112°]", "Mn": "6 O (4 at 1.93 and 2 at 2.28 Å) [MnO₆ octahedron, uneven bonds, angles 84 to 96°]", "O": "3 Mn (2 at 1.93 and 1 at 2.28 Å) and 1 Zn at 1.97 Å"}, "shortest_distances_of_other_pairs_Å": {"Mn–Mn": 2.86, "Zn–Mn": 3.4, "Zn–Zn": 3.68}, "lowest_mixture_of_other_formulas": [{"formula": "Zn3Mn9O16", "space_group": "P-4m2", "share_of_atoms": 0.8, "formation_energy_eV_per_atom": -1.992, "structure_is_from": "the Materials Project"}, {"formula": "Zn2MnO4", "space_group": "P4_322", "share_of_atoms": 0.2, "formation_energy_eV_per_atom": -1.81, "structure_is_by_analogy": true}], "energy_above_that_mixture_meV_per_atom": -14}, "measured": ["Measured at an unlisted temperature: a = 5.722 Å and c = 9.236 Å (Annales de Chimie, page 301, 1972; COD 9012842). The relaxed volume is 0.3% larger. In the measured cell, the relaxed fractional coordinates put every atom within 0.06 Å of its measured place.", "The measured magnetic order is antiferromagnetic, two-dimensional, with k = (0.526, 1, 0), down to 0.3 K, by neutron diffraction, on a single crystal and a powder (Disseler et al., Scientific Reports, 2015).", "The measured Néel temperature is 64.5 K, for two-dimensional order, by neutron diffraction, on a single crystal (Disseler et al., Scientific Reports, 2015).", "The measured direction of the moments is along c, by neutron diffraction, on a single crystal (Disseler et al., Scientific Reports, 2015).", "The measured standard entropy is 21.39 J/(K·mol of atoms), at 298 K (assessed by Robie and Hemingway, U.S. Geological Survey Bulletin 2131, 1995).", "The measured highest Raman-active phonon that isn't an LO mode is 679 cm⁻¹, at room temperature, by Raman scattering, on grains segregated in a Mn-doped ZnO ceramic (Almeida Lage et al., arXiv:2009.14778, 2020).", "A real order can be non-collinear, or repeat over a longer distance than any of the few arrangements that are calculated.", "Measured: band gap 1.7 eV (spinel, p-type).", "Measured: density 5.2 g/cm³ (hetaerolite).", "Measured: density 5.18 g/cm³ (hetaerolite, tetragonal, specific gravity of mineral).", "Measured: formation enthalpy -1337 kJ/mol (hetaerolite, 298.15 K).", "Measured: formation enthalpy -1.9796 eV/atom (hetaerolite, 298.15 K).", "Measured: volume 10.80 Å³/atom (diffraction)."], "notes_on_the_results": {"notes": ["DFT reaches this structure both by itself and after a learned potential has taken the relaxation's first steps. No distortion of lower symmetry was looked for, except any that an order of spins or orbitals brings, so the crystal may be unstable against one.", "The crystal's relaxation began in space group C2/m with 14 atoms in the primitive cell, and ended within 0.03 Å of the higher symmetry of space group I4_1/amd.", "Through its 4 O, Zn shares corners with 12 Mn. Through its 6 O, Mn shares edges with 6 Mn, and corners with 6 Zn.", "Another structure of this formula, one from the Materials Project in space group I4_1/a, lies 19 meV per atom above the crystal.", "The relaxed crystal is itself among the listed phases, one from the Materials Project, and the Materials Project or the COD lists a sample in its space group.", "In its magnetic order, a distortion strains the crystal by up to 0.4%, which is averaged out in the structure that is given.", "Occupations of the d shells' natural orbitals, out of 1 for each spin, with U = 1.7 eV on Mn: Mn, majority 1.00 × 2, 0.99, 0.98, 0.46 and minority 0.26, 0.14, 0.09, 0.07 × 2.", "The electrons with a U may settle in several states, and this is the lowest that a search found in this cell.", "The band gap is indirect, from a point near k = (0.29, 0.29, 0.4) to a point near k = (0.48, 0.48, 0.55). The least direct gap lies at a point near k = (0.47, 0.47, 0.5). Here k is in the reciprocal axes of the conventional cell."]}, "run_times": {"relaxation_and_ground_state": ["The learned potential PET-OMat, first guess at the structure, which DFT may not use (14 atoms): 11 s on 4 vCPUs (AMD EPYC).", "r²SCAN+U single point, 13 runs (spin-polarised): from 9 s (14 atoms, 32 k-points, light settings) to 26 s (28 atoms, 24 k-points, light settings) on 4 vCPUs (AMD EPYC), summing to 3.2 min.", "r²SCAN+U single point, 3 runs (spin-polarised): from 9 s (28 atoms, 24 k-points, light settings) to 17 s (14 atoms, 245 k-points) on 16 vCPUs (AMD EPYC), summing to 37 s.", "r²SCAN+U search for the lowest filling of the orbitals, 3 runs (14 atoms, 16 k-points, spin-polarised, light settings): 9 to 28 s each on 4 vCPUs (AMD EPYC), summing to 55 s.", "r²SCAN+U relaxation, 4 runs (14 atoms, spin-polarised): from 15 s (4×4×4 k-mesh, 6 steps) to 20 s (4×4×4 k-mesh, 9 steps) on 16 vCPUs (AMD EPYC), summing to 74 s.", "r²SCAN+U single point with band energies, 3 runs (14 atoms, 245 k-points, spin-polarised): from 11 s (bands at 40 k-points) to 20 s (bands at 138 k-points) on 16 vCPUs (AMD EPYC), summing to 47 s.", "Together these used 59 vCPU-minutes."]}}